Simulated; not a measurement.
{"formula": "NaAg2ScBr6", "space_group": "R3", "property": "Bader charges", "method": {"name": "r²SCAN+rVV10, with Bader's analysis of the density", "program": "our DFT code", "known_error": "In our tests on over 100 crystals, our DFT code's and VASP's mean charges of an element differed by 0.01 e in the median, and by about 0.3 e at most, in perchlorates, where our DFT code's match a calculation with all the electrons."}, "notes": ["A Bader charge is not an oxidation state: in a salt it's usually smaller, and in an alloy it also counts how the atoms share the space.", "Our own script averages the atoms' charges, and gives any maximum of the density on a bond between two like atoms of a non-metal or metalloid to those atoms.", "The remaining notes are on the crystal's structure and ground state.", "r²SCAN+rVV10 puts Cu's and Ag's filled d levels too high, so such a compound's gap is typically 1 to 2 eV too narrow, and can close."], "values": {"mean_charges_e": {"Na": 0.87, "Ag": 0.54, "Sc": 1.93, "Br": -0.65}, "mean_basin_volumes_Å3": {"Na": 9.3, "Ag": 20.5, "Sc": 10.4, "Br": 35.2}}, "structure": {"cell": {"a": 7.03, "c": 19.096}, "sites": [["Na", "3a", 0, 0, 0], ["Ag", "3a", 0, 0, 0.1891], ["Ag", "3a", 0, 0, 0.6988], ["Sc", "3a", 0, 0, 0.5056], ["Br", "9b", 0.0292, 0.3457, 0.0943], ["Br", "9b", 0.0299, 0.6651, 0.2557]], "relaxed_in": "r²SCAN+rVV10", "starting_structure": "a calculated one from the Alexandria database"}, "ground_state": {"method": "r²SCAN+rVV10", "program": "our DFT code", "energy_above_hull_meV_per_atom": 30, "magnetic_order": "none"}, "run_times": {"this_property": ["Our DFT code, r²SCAN+rVV10 single point with Bader charges (10 atoms, 162 k-points): 68 s on 4 vCPUs (Intel Xeon)."]}}